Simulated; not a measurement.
{"formula": "LaCoGe3", "space_group": "I4mm", "property": "relaxed structure and ground state", "method": {"name": "B3LYP", "program": "dft", "in_general": "The crystal is relaxed with density functional theory in a plane-wave PAW code, using B3LYP, a hybrid functional that was fitted to molecules, with a fifth of exact exchange, with spin. DFT starts from a learned potential's guess (PET-MAD or PET-OMat) where that lies near the starting structure, and from the starting structure too where the guess goes far. A few collinear magnetic orders are tried wherever a moment survives, and the relaxation keeps the starting symmetry unless such an order lowers it. All this is at 0 K, for perfectly ordered crystals, without zero-point energy, spin–orbit coupling, a Hubbard U or long-range dispersion forces. Here r²SCAN relaxes each crystal first and searches its magnetic orders. B3LYP then relaxes it again on a coarser k-mesh, and its energy is corrected to the usual mesh by the change that r²SCAN shows between the two. In HSE06, where we tested it, that leaves an error of about 2 meV per atom in an insulator, and up to 20 in a metal. Where both functionals give a crystal no moments and a gap of over 0.15 eV, and r²SCAN shows that the coarser mesh displaces its structure, that is corrected in the same way.", "caveats": ["The hcp Co that was compared keeps the crystal's symmetry. In our tests in HSE06, a state of its d orbitals with lower symmetry lay up to 0.11 eV per atom below that, though still above fcc Co."]}, "notes": ["B3LYP began from r²SCAN's result, and ran on a coarser k-mesh. Its energy is corrected to the usual mesh by the change that r²SCAN shows between the two, which in a metal leaves it uncertain by 5 to 20 meV per atom.", "The hcp Co that was compared keeps the crystal's symmetry. In our tests in HSE06, a state of its d orbitals with lower symmetry lay up to 0.11 eV per atom below that, though still above fcc Co."], "values": {"volume_Å3_per_atom": 19.35, "density_g_per_cm3": 7.13, "formation_energy_eV_per_atom": -0.404, "band_gap_eV": 0.0, "magnetic_order": "none"}, "structure": {"cell": {"a": 4.402, "c": 9.987}, "sites": [["La", "2a", 0, 0, 0], ["Co", "2a", 0, 0, 0.3287], ["Ge", "2a", 0, 0, 0.56], ["Ge", "4b", 0, 0.5, 0.239]], "relaxed_in": "B3LYP", "starting_structure": "a measured one from the Crystallography Open Database", "before_relaxation": {"space_group": "I4mm", "cell": {"a": 4.35, "c": 9.868}, "sites": [["La", "2a", 0, 0, 0], ["Co", "2a", 0, 0, 0.3361], ["Ge", "2a", 0, 0, 0.5659], ["Ge", "4b", 0, 0.5, 0.2353]]}}, "measured": ["Measured at an unlisted temperature: a = 4.350 Å and c = 9.868 Å (Pecharsky et al., Physical Review B 47, 11839, 1993; COD 1527923). The relaxed volume is 3.6% larger. In the measured cell, the relaxed fractional coordinates put every atom within 0.07 Å of its measured place."], "notes_on_the_results": {"notes": ["Relaxed LaCoGe₃: space group I4mm, 5 atoms in the primitive cell, 19.35 Å³ per atom, 7.13 g/cm³", "Neighbours: La has 12 Ge (4 at 3.17, 4 at 3.25 and 4 at 3.41 Å) and 5 Co (1 at 3.28 and 4 at 3.55 Å). Co has 5 Ge (1 at 2.31 and 4 at 2.38 Å) and 5 La (1 at 3.28 and 4 at 3.55 Å). Ge1 has 1 Co at 2.31 Å, 4 Ge at 2.84 Å and 4 La at 3.17 Å. Ge2 has 2 Co at 2.38 Å (136° apart), 6 Ge (2 at 2.84 and 4 at 3.11 Å) and 4 La (2 at 3.25 and 2 at 3.41 Å).", "Formation energy: −0.404 eV per atom, from double hcp La (space group P6_3/mmc), ferromagnetic fcc Co (space group Fm-3m; B3LYP puts this form 191 meV per atom lower than hcp Co) and Ge (space group Fd-3m).", "Magnetism: no moments. No lower state with moments came from a search in r²SCAN, or from a start with high spins in B3LYP.", "r²SCAN had relaxed the crystal to 18.58 Å³ per atom.", "Band gap (B3LYP): none, so it is a metal."]}, "run_times": {"this_calculation": ["r²SCAN single point, 13 runs: from 4 s (5 atoms, 147 k-points) to 30 s (10 atoms, 216 k-points, spin-polarised, light settings) on 4 vCPUs (AMD EPYC), summing to 2.8 min.", "r²SCAN single point (10 atoms, 256 k-points, spin-polarised, light settings): 16 s on 16 vCPUs (AMD EPYC).", "r²SCAN relaxation (5 atoms, 400 k-points, 4 steps): 13 s on 4 vCPUs (AMD EPYC).", "B3LYP single point, 3 runs (5 atoms, 147 k-points): from 47 s to 2.6 min (spin-polarised) on 16 vCPUs, summing to 5.7 min.", "B3LYP relaxation (5 atoms, 147 k-points, 5 steps): 2.5 min on 16 vCPUs (AMD EPYC).", "Together these used 2.5 vCPU-hours."]}}